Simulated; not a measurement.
{"formula": "Bi2Ti2O7", "space_group": "C2/m", "property": "point defect", "of": {"defect": "interstitial O"}, "method": {"name": "HSE06 supercell at one k-point, with the atoms held where r²SCAN left them after a search in PBEsol, and corrected for its size", "program": "VASP 6.6.1, with our DFT code for the band gap and the permittivities, and pydefect 0.10.1 for the correction", "known_error": "This sort of defect wasn't checked systematically, but donors' levels deeper than 0.1 eV were 0.3 eV from measured ones on average, and anion vacancies' 0.5 eV; it binds localised holes less deeply than our study in r²SCAN, by up to 2 eV in the widest gaps."}, "notes": ["Charges from 0 to −2 were calculated, in a supercell of 66 atoms whose images lie 9.7 Å apart. There, at one mean-value k-point, away from Γ, VASP relaxed nine defect structures with PBEsol, and then, with r²SCAN, the best at each charge that the defect held. A relaxation stops, often at its first step in the second functional, once it is predicted to gain under 4 meV more in the first or 8 meV in the second, and that gain is counted. One that runs out of steps may have up to 50 meV left. The size correction (after Kumagai and Oba) uses a static permittivity of 14 to 42 by axis.", "Only its likeliest places were calculated, so a lower one may have been missed. Only the nearest neighbours are listed, so longer bonds may be left out.", "In such a compound of Bi and Ti, HSE06's gap may be too wide as well as too narrow, and the levels' depths err with it.", "The remaining notes are on the crystal's structure and ground state.", "With spin–orbit coupling a gap in r²SCAN is usually too narrow, so it needn't be nearer the real one than the gap without."], "caution": "Some of these results are doubtful; see the notes after them.", "values": {"host_band_gap_eV": 3.86, "stable_charges": [0, -2], "further_charges_may_be_stable": true, "transition_levels": [{"charges": "0/-2", "above_valence_band_eV": 1.05, "below_conduction_band_eV": 2.8}]}, "structure": {"cell": {"a": 7.598, "b": 8.203, "c": 5.18, "beta": 96.2}, "sites": [["Bi", "4g", 0, 0.2845, 0], ["Ti", "4i", 0.2391, 0, 0.4594], ["O", "2c", 0, 0, 0.5], ["O", "4i", 0.3922, 0, 0.7719], ["O", "8j", 0.2254, 0.3279, 0.7408]], "relaxed_in": "r²SCAN", "starting_structure": "a calculated one from the Alexandria database"}, "ground_state": {"method": "r²SCAN", "program": "our DFT code", "energy_above_hull_meV_per_atom": 47, "magnetic_order": "none"}, "notes_on_the_results": {"notes": ["VASP then ran HSE06 on four of the defect's structures and on the perfect cell, with the atoms held. Those are the states that were stable in r²SCAN or might become so, and the hybrid hasn't tested any other charge. The valence-band top is the perfect cell's highest level, moved by r²SCAN's step from its k-point to the true top, and the gap of 3.9 eV is HSE06's by our DFT code. These values leave out spin–orbit coupling, which narrows the ground state's gap by 0.32 eV.", "As the Fermi level rises through the gap, the defect's charge goes from 0 to −2. (0/−2) lies 1.05 eV above the valence-band top and 2.80 eV below the conduction-band bottom. It takes more than one electron at once (negative U), and there the charge −1 lies 0.23 eV higher. No positive state was found to be stable in the gap.", "Counting from the valence-band top, the study from r²SCAN's energies, in the same gap, has (0/−1) at 0.80 eV; (−1/−2) at 0.81 eV. That study's energy at a charge of −1 isn't plain r²SCAN's, whose self-interaction tends to spread a carrier. The trapped hole's energy is taken from its orbital, as calculated in the same structure without that carrier.", "At a charge of −2, it has 2 Ti at 1.96 to 2.01 Å, and one O atom has moved 1.2 Å away from it. At a charge of 0, it has 1 O at 1.53 Å, and one O atom has moved 0.8 Å away from it.", "At a charge of 0, HSE06 leaves a force of 1.0 eV/Å, net of any in the perfect cell, on an atom, so that state might gain up to some tenths of an eV by relaxing. With self-interaction taken out, the study in r²SCAN traps a hole 0.81 eV from the valence-band top, at a charge of −1. Methods can differ by half an eV or more on such a carrier, even on one structure.", "No run was made at a positive charge, since the search stops where PBEsol shows no level of the defect's own for more holes, so such a state isn't ruled out.", "The remaining notes are on the crystal's structure and ground state.", "Another structure of this formula, one from the Materials Project in space group Pna2_1, lies 29 meV per atom below the crystal.", "Without spin–orbit coupling, a wide gap in r²SCAN of an oxide of Bi is typically within about 10% of the measured edge of absorption."]}, "run_times": {"this_property": ["Our DFT code, r²SCAN single point (11 atoms, 54 k-points): 7 s on 4 vCPUs (AMD EPYC).", "Our DFT code, HSE06 single point with band energies (11 atoms, 36 k-points, bands at 4 k-points): 45 s on 16 vCPUs (AMD EPYC).", "Our DFT code, r²SCAN single point with band energies (11 atoms, 128 k-points, bands at 4 k-points): 8 s on 4 vCPUs (AMD EPYC).", "Our DFT code, r²SCAN DFPT Γ-point phonons, permittivity and Born charges with their ground state (11 atoms, 54 k-points, further k-points of its own for the field's response): 20 s on 16 vCPUs (AMD EPYC).", "pydefect, finite-size charge corrections, 18 runs: 2 to 3 s each on 4 vCPUs (AMD EPYC), summing to 47 s.", "Its runs, timed or not, include those on the perfect crystal, and the semilocal search for the defect's structures."]}}